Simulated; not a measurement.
{"material": "amorphous Sb₁₈Se₅₃S₂₉", "nominal_atomic_percent": {"S": 29.0, "Sb": 18.0, "Se": 53.0}, "how_its_cells_were_made": "A learned potential (a NEP) cooled 6 melts of about 100 atoms (starting temperature 1200 K) at 0.7 K/ps, under 0.3 GPa, and another, PET-MAD, annealed them. VASP, in r²SCAN+rVV10 without spin, then relaxed each glass's atoms and volume at 0 K. The melts were cooled under a load, which was chosen to bring six trial glasses near their measured densities. So fast a quench leaves more disorder than a real glass has, and the composition may really crystallise or unmix.", "cells": 6, "density": {"method": "The volume that VASP's r²SCAN+rVV10 gave after the learned potential's quench.", "known_error": "It was about 4% under the measured density in 32 chalcogenide glasses and films.", "g_per_cm3": 4.14}, "thermal_conductivity": {"method": "Calculated by the harmonic theory of Allen and Feldman, in r²SCAN+rVV10 without spin, by our plane-wave PAW DFT code. That relaxed each cell's atoms again at its volume, to 0.003 eV/Å, and found its force constants by perturbation theory, at 300 eV and Γ. They were interpolated to 4×4×4 wavevectors. The long-ranged forces of the Born charges are left out in every cell, where the filled and empty levels at that k-point, which may be a defect's, lie within 0.5 eV, and the levels there are smeared by 0.05 eV. A mode's diffusivity sums its couplings to the others by the heat flux, and we gave that sum's delta function a Gaussian's standard deviation of 0.38 to 0.4 meV, which is four spacings of the lower half of the modes. The modes have Bose–Einstein statistics, and the structure is frozen at every temperature. Anharmonicity, the long free paths of sound waves, any electrons' heat and a film's interfaces are left out.", "known_error": "It usually reads low, and it failed its check on changes. For about 35 chalcogenide glasses and films at room temperature, it gave a median of about 0.75 of the measured value, and 0.6 to 1.15 for eight in ten. Most bulk selenides read about 0.7, as did Ge₂Sb₂Te₅, the best-measured film, while one laboratory's films and two Te-rich glasses mostly read high. It followed the changes among bulk Ge–Ga–Se glasses, but among like tellurides it did worse than assuming none. Other temperatures are unchecked, and many such glasses soften or crystallise below 600 K.", "numerical_tests": "In tests on about ten chalcogenide cells, another k-point moved the value at 300 K by up to 4%, and the recommended 500 eV by about 1% at most. Leaving out the Born charges' forces lowered it by 2 to 6%. VASP's force constants, with our own sum, gave 7% more in one cell. Twice the atoms moved GeSe₂'s by −1 ± 3%.", "cautions": ["Some of these results are doubtful; see the notes after them."], "at_300_k_w_per_m_k": 0.134, "its_standard_error_over_the_cells": 0.002, "by_cell_at_300_k_w_per_m_k": {"1": 0.134, "2": 0.135, "3": 0.13, "4": 0.142, "5": 0.136, "6": 0.128}, "thermal_diffusivity_at_300_k_mm2_per_s": 0.101, "by_temperature_w_per_m_k": {"100 K": 0.125, "150 K": 0.13, "200 K": 0.133, "250 K": 0.134, "300 K": 0.134, "400 K": 0.135, "500 K": 0.135, "600 K": 0.135}, "notes_on_the_results": {"cautions": ["In cells 1, 4, 5 and 6, some interpolated modes away from Γ are imaginary, and are left out."]}}, "minimum_thermal_conductivity": {"method": "Cahill and Pohl's formula, for comparison, with the speeds of sound from Voigt's averages of VASP's r²SCAN+rVV10 elastic constants. For those a learned potential proposed how the ions follow a strain.", "known_error": "It reads high. For about 35 chalcogenides, the value at 300 K was a median 1.3 times the measured one, and 1.1 to 2.1 for eight in ten. Such cells' Young's moduli average about 14% under the measured ones, so the speeds are probably a little low.", "longitudinal_and_transverse_speeds_km_per_s": [2.17, 1.14], "at_300_k_w_per_m_k": 0.26, "at_high_temperature_w_per_m_k": 0.26}, "thermodynamics": {"method": "Our harmonic sums over the same r²SCAN+rVV10 modes of our DFT code, at constant volume.", "known_error": "They weren't checked against measurements. They leave out anharmonicity, expansion, the glass transition and the configurational entropy.", "heat_capacity_j_per_g_k": {"100 K": 0.233, "150 K": 0.277, "200 K": 0.3, "250 K": 0.313, "300 K": 0.321, "400 K": 0.329, "500 K": 0.333, "600 K": 0.336}, "vibrational_entropy_at_300_k_j_per_k_and_mole_of_atoms": 41.4, "zero_point_energy_mev_per_atom": 28.0}, "vibrations": {"method": "Our sums over the same harmonic r²SCAN+rVV10 modes and Allen–Feldman diffusivities of our DFT code, with the cells pooled. A participation ratio is 1 where all atoms share a mode's energy equally.", "known_error": "They weren't checked against measurements. In four cells of various glasses, VASP's wavenumbers agreed within about 5 cm⁻¹ (root mean square). So small a cell describes the lowest band poorly, and overstates a localised mode's participation ratio.", "columns": ["per cent of the modes", "their mean diffusivity in mm²/s", "per cent of the conductivity at 300 K", "their mean participation ratio at Γ"], "by_wavenumber_per_cm": {"0 to 50": [18.3, 0.281, 53.9, 0.44], "50 to 100": [24.9, 0.128, 33.2, 0.39], "100 to 150": [15.8, 0.051, 8.2, 0.23], "150 to 200": [10.2, 0.022, 2.3, 0.1], "200 to 250": [9.9, 0.012, 1.2, 0.07], "250 to 300": [9.0, 0.011, 0.9, 0.06], "300 to 350": [6.1, 0.006, 0.3, 0.04], "350 to 400": [4.3, 0.002, 0.1, 0.03], "400 to 450": [0.4, 0.0, 0.0, 0.02], "450 to 500": [0.9, 0.001, 0.0, 0.02], "500 to 550": [0.2, 0.0, 0.0, 0.02]}}, "run_times": ["r²SCAN+rVV10 relaxation, perturbation theory and Allen–Feldman sums in our DFT code, 6 runs (100 atoms): 761 to 1,088 s each on 16 vCPUs (AMD EPYC)."]}